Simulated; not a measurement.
{"formula": "Ti2Pt2SnSi", "space_group": "Pm", "property": "self-trapping of a carrier as a small polaron", "of": {"carrier": "hole"}, "method": {"name": "r²SCAN supercell at one k-point, searched from several distortions in PBEsol, with the carrier's self-interaction avoided by taking its energy from an orbital of the distorted, neutral cell and its forces from a run with a twentieth of it", "program": "VASP 6.6.1, with our DFT code for the permittivities", "known_error": "In 34 cases in oxides and halides, of which only three were free holes, it agreed with measurement on whether a carrier traps itself."}, "notes": ["A starting distortion around a single atom was calculated for Ti and Sn, and for no other element.", "Only a few of the crystal's bonds and sites were distorted, so a trap elsewhere isn't ruled out.", "The values leave out spin–orbit coupling.", "The remaining notes are on the crystal's structure and ground state.", "In an intermetallic compound, boride, carbide or silicide of a transition metal, the gap in r²SCAN can be too wide as well as too narrow.", "With spin–orbit coupling a gap in r²SCAN is usually too narrow, so it needn't be nearer the real one than the gap without."], "caution": "The crystal's structure or ground state is in some doubt; see the notes after the results.", "values": {"trapping_energy_eV": 0.0}, "structure": {"cell": {"a": 10.441, "b": 4.257, "c": 10.469, "beta": 109.44}, "sites": [["Ti", "1a", 0, 0, 0], ["Ti", "1a", 0.2426, 0, 0.7536], ["Ti", "1a", 0.4903, 0, 0.4848], ["Ti", "1a", 0.751, 0, 0.2467], ["Ti", "1b", 0.1201, 0.5, 0.3632], ["Ti", "1b", 0.3687, 0.5, 0.1199], ["Ti", "1b", 0.627, 0.5, 0.8765], ["Ti", "1b", 0.8658, 0.5, 0.6202], ["Pt", "1a", 0.239, 0, 0.9987], ["Pt", "1a", 0.4962, 0, 0.7466], ["Pt", "1a", 0.7326, 0, 0.4838], ["Pt", "1a", 0.9999, 0, 0.2391], ["Pt", "1b", 0.1178, 0.5, 0.6361], ["Pt", "1b", 0.3673, 0.5, 0.357], ["Pt", "1b", 0.635, 0.5, 0.1321], ["Pt", "1b", 0.882, 0.5, 0.8826], ["Sn", "1a", 0.4977, 0, -0.0001], ["Sn", "1a", 0.7478, 0, 0.7452], ["Sn", "1a", 0.9951, 0, 0.4955], ["Sn", "1b", 0.3669, 0.5, 0.6165], ["Si", "1a", 0.2455, 0, 0.243], ["Si", "1b", 0.1203, 0.5, 0.8757], ["Si", "1b", 0.619, 0.5, 0.3671], ["Si", "1b", 0.875, 0.5, 0.1223]], "relaxed_in": "r²SCAN", "starting_structure": "a calculated one from the Open Quantum Materials Database"}, "ground_state": {"method": "r²SCAN", "program": "our DFT code", "energy_above_hull_meV_per_atom": 27, "magnetic_order": "none"}, "notes_on_the_results": {"notes": ["The supercell has 72 atoms, and its images lie 10.4 Å apart. In that cell, at one mean-value k-point, away from Γ, VASP relaxed three starting distortions with PBEsol, in which none bound the hole, and then the likeliest of them with r²SCAN. In r²SCAN, at that k-point, the undistorted cell's highest filled orbital is 71% on Ti, 19% on Pt and 9% on Sn, counting only what lies within spheres about the atoms.", "No self-trapped hole was found. From the likeliest starting structure it spread too far to count as localised in both functionals, even when the forces that it exerts on the atoms were artificially increased. So the trapping energy is given as 0. A large polaron, wider than the cell, isn't ruled out.", "The remaining notes are on the crystal's structure and ground state.", "The ground state's band edges weren't searched for again with spin–orbit coupling, so its gap with that may be too wide."]}, "run_times": {"this_property": ["Our DFT code, r²SCAN single point (24 atoms, 24 k-points): 27 s on 4 vCPUs (AMD EPYC).", "Our DFT code, r²SCAN DFPT Γ-point phonons, permittivity and Born charges with their ground state (24 atoms, 60 k-points, further k-points of its own for the field's response): 6.5 min on 16 vCPUs (AMD EPYC)."]}}